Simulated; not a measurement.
{"formula": "ScAuSi", "space_group": "P6_3mc", "property": "band gap", "method": {"name": "HSE06, without phonons or spin–orbit coupling, but for the values that name the coupling", "program": "dft", "known_error": "In our tests HSE06 closed several narrow gaps, of up to 0.3 eV, and an optical one of 0.75 eV. A zero can also be false where the real crystal has a lower symmetry."}, "values": {"band_gap_eV": 0.0, "band_gap_with_spin_orbit_eV": 0.0}, "structure": {"cell": {"a": 4.251, "c": 6.818}, "sites": [["Sc", "2a", 0, 0, 0], ["Au", "2b", "1/3", "2/3", 0.2005], ["Si", "2b", "1/3", "2/3", 0.7956]], "relaxed_in": "r²SCAN", "starting_structure": "a calculated one from the Open Quantum Materials Database"}, "ground_state": {"method": "r²SCAN", "program": "dft", "energy_above_hull_meV_per_atom": 0, "band_gap_eV": 0.0, "band_gap_with_spin_orbit_eV": 0.0, "magnetic_order": "none"}, "notes_on_the_results": {"notes": ["The valence and conduction bands overlap, by at least 0.34 eV.", "When HSE06 is made self-consistent with spin–orbit coupling, any gap is still under 0.05 eV."]}, "run_times": {"this_property": ["HSE06 single point with band energies (6 atoms, 196 k-points, bands at 5 k-points): 20 s on 16 vCPUs (AMD EPYC).", "HSE06+SOC single point with band energies (6 atoms, 196 k-points, bands at 3 k-points): 3.0 min on 16 vCPUs (AMD EPYC).", "Together these used 53 vCPU-minutes."]}}